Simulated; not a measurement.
{"formula": "Cs2KNpCl6", "space_group": "R-3m", "property": "electric field gradients and quadrupole couplings", "method": {"name": "r²SCAN+U (U = 1 eV on Np)", "program": "dft", "known_error": "In our tests on 74 crystals, none a known magnet or with a U, 83 quadrupole couplings lay typically 10% from the measured ones, but small ones can be far off, and in four salts with nearly degenerate d orbitals Fe's Mössbauer splittings were mostly 1.6 to 3 times too large."}, "notes": ["The gradients are for atoms at rest. Vzz is the tensor's principal value of largest size. A coupling is the size of eQVzz/h, for the isotope's tabulated quadrupole moment Q (Stone, IAEA, INDC(NDS)-0833, 2021).", "Spin–orbit coupling is left out, which can move the gradients at and beside Np. In our tests it moved some heavy elements' by next to nothing, and Bi's in Bi₂Se₃ by over half.", "The gradients are those of the magnetic state, whose order, uneven filling of the orbitals or slight distortion can give a site a gradient or an asymmetry that the structure's symmetry forbids. Where it makes a site's atoms differ, the largest is given. An NQR line leaves out the hyperfine field of that order, which would split it.", "The remaining notes are on the crystal's structure and ground state.", "The ground state's moments on neptunium are the spins alone, without the orbital moments that spin–orbit coupling brings. The real moments on neptunium, and their order, may be quite different, or they may vanish.", "r²SCAN+U can choose the wrong magnetic order, or give one to a crystal that really has none."], "caution": "The crystal's structure or ground state is in some doubt; see the notes after the results.", "values": {"sites": {"Cs": {"Vzz_1e21_V_per_m2": -0.38, "asymmetry": 0.0, "isotope": "133Cs", "quadrupole_coupling_size_MHz": 0.031, "highest_NQR_line_MHz": 0.007}, "K": {"Vzz_1e21_V_per_m2": 0.25, "asymmetry": 0.0, "isotope": "39K", "quadrupole_coupling_size_MHz": 0.359, "highest_NQR_line_MHz": 0.18}, "Np": {"Vzz_1e21_V_per_m2": null}, "Cl": {"Vzz_1e21_V_per_m2": 1.73, "asymmetry": 0.06, "Vzz_axis": "along its bonds to K and Np", "isotope": "35Cl", "quadrupole_coupling_size_MHz": 3.41, "highest_NQR_line_MHz": 1.71}}}, "structure": {"cell": {"a": 8.066, "c": 19.801}, "sites": [["Cs", "6c", 0, 0, 0.2592], ["K", "3a", 0, 0, 0], ["Np", "3b", 0, 0, 0.5], ["Cl", "18h", 0.1568, 0.8432, 0.5826]], "relaxed_in": "r²SCAN+U (U = 1 eV on Np)", "starting_structure": "a calculated one from the Open Quantum Materials Database"}, "ground_state": {"method": "r²SCAN+U", "program": "dft", "energy_above_hull_meV_per_atom": 22, "magnetic_order": "ferromagnetic", "kind_of_order_is_decided_in_this_method": false}, "notes_on_the_results": {"notes": ["In 10²¹ V/m², Vzz comes out as −12.5 (asymmetry 0.00) at Np. That isn't given as a value, since the f shell may be partly filled, and this calculation can't be relied on for which of its orbitals are filled.", "Among the atoms of Cl, Vzz lies along 3 different directions.", "By Löwdin's projections, Cl's p orbital along the axis of Vzz holds 1.81 electrons, and the two across it 1.86 each on average. These counts move charge from anions to cations, so they compare only between sites with like neighbours, and to about 0.03 electron. In our tests an imbalance of under 0.2 electron followed the gradient poorly.", "The remaining notes are on the crystal's structure and ground state.", "The magnetic order is undecided, since the lowest states are too close to rank with confidence. The spins lie 8.1 Å or more apart and hardly couple, so they would be paramagnetic at all but the lowest temperatures.", "The electrons with a U may settle in several states, and this is the lowest that a search found in this cell."]}, "run_times": {"this_property": ["r²SCAN+U single point with electric field gradients (10 atoms, 128 k-points, spin-polarised): 74 s on 4 vCPUs (Intel Xeon).", "r²SCAN+U single point (10 atoms, 128 k-points, spin-polarised): 1.8 min on 4 vCPUs (Intel Xeon).", "Together these used 12 vCPU-minutes."]}}